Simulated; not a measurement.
{"formula": "Zr2NbB6", "space_group": "P6/mmm", "property": "Bader charges", "method": {"name": "r²SCAN, with Bader's analysis of the density", "program": "our DFT code", "known_error": "In our tests on over 100 crystals, our DFT code's and VASP's mean charges of an element differed by 0.01 e in the median, and by about 0.3 e at most, in perchlorates, where our DFT code's match a calculation with all the electrons."}, "notes": ["A Bader charge is not an oxidation state: in a salt it's usually smaller, and in an alloy it also counts how the atoms share the space.", "Our own script averages the atoms' charges, and gives any maximum of the density on a bond between two like atoms of a non-metal or metalloid to those atoms.", "Electrons between the atoms, as in an electride, count as an atom's unless the density has a maximum there."], "values": {"mean_charges_e": {"Zr": 1.65, "Nb": 1.37, "B": -0.78}, "mean_basin_volumes_Å3": {"Zr": 11.5, "Nb": 12.3, "B": 9.0}}, "structure": {"cell": {"a": 5.441, "c": 3.477}, "sites": [["Zr", "2c", "1/3", "2/3", 0], ["Nb", "1a", 0, 0, 0], ["B", "6k", 0.3306, 0, 0.5]], "relaxed_in": "r²SCAN", "starting_structure": "a calculated one from the Alexandria database"}, "ground_state": {"method": "r²SCAN", "program": "our DFT code", "energy_above_hull_meV_per_atom": 7, "magnetic_order": "none"}, "run_times": {"this_property": ["Our DFT code, r²SCAN single point with Bader charges (9 atoms, 1,134 k-points): 17 s on 4 vCPUs (AMD EPYC)."]}}